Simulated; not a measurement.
{"formula": "TlRa2Ca3Cu4O11", "space_group": "Pmm2", "property": "magnetic ground state among collinear orders", "method": {"name": "r²SCAN", "program": "dft", "known_error": "On oxides and halides that come out as metals without a U in our tests, it told rightly whether a magnet has a net moment or is an antiferromagnet in 25 of 44, and gave moments to 32 of 38 that have no magnetic order."}, "notes": ["The moments are spins alone, and a site's is that within a sphere whose radius is about 0.4 of its atom's shortest bond.", "A label such as Cu1 counts that element's sites, in the structure's order.", "The values with spin–orbit coupling rest on a further run, with no atom moved and the spins started along c. All the others leave it out.", "Nearly all the compounds of Ra from which the hull is built are copies of like elements' compounds, so a missing competing phase is likelier than usual.", "r²SCAN binds monovalent Cu in oxides too weakly against divalent Cu and the metal, by about 0.1 eV for each Cu atom in our test against measurement. So it makes Cu₂O unstable against CuO and Cu, though the real one is stable.", "Without a U, r²SCAN can turn an insulating oxide or halide with moments into a metal.", "r²SCAN can give a metal moments that are too large, or that the real one lacks, and can choose the wrong order."], "caution": "Some of these results are doubtful; see the notes after them.", "structure": {"cell": {"a": 3.822, "b": 19.587, "c": 3.836}, "sites": [["Tl", "1a", 0, 0, 0.0021], ["Ra", "2h", 0.5, 0.1406, 0.4352], ["Ca", "1d", 0.5, 0.5, 0.4359], ["Ca", "2h", 0.5, 0.3338, 0.4358], ["Cu", "2g", 0, 0.2554, 0.9355], ["Cu", "2g", 0, 0.4189, 0.9359], ["O", "1c", 0.5, 0, 0.3447], ["O", "2g", 0, 0.1063, 0.9238], ["O", "2g", 0, 0.2608, 0.4355], ["O", "2g", 0, 0.4199, 0.4359], ["O", "2h", 0.5, 0.2614, 0.9361], ["O", "2h", 0.5, 0.4201, 0.9359]], "relaxed_in": "r²SCAN", "starting_structure": "a guess, made by putting other elements into another crystal's structure, with its cell estimated from like compounds, by learned potentials and a fit to DFT's volumes"}, "values": {"magnetic_order": "antiferromagnetic", "kind_of_order_is_decided_in_this_method": true, "net_moment_μB_per_formula_unit": 0.0, "site_moments_μB": {"Cu1": [0.2, -0.2], "Cu2": [0.33, -0.33]}, "with_spin_orbit": {"sizes_of_spin_moments_μB": {"Cu": {"from": 0.03, "to": 0.3}}}, "without_it_on_the_same_k_points": {"sizes_of_spin_moments_μB": {"Cu": 0.26}}, "list_of_orders": [{"order": "spins opposed in none of the Cu2–Cu2 pairs at 3.18 Å and all at 3.83 Å (0.3 μB on only half of the Cu)", "energy_meV_per_magnetic_atom": -8.6}, {"order": "spins opposed in all of the Cu2–Cu2 pairs at 3.18 Å and all at 3.83 Å (0.4 μB on only half of the Cu)", "energy_meV_per_magnetic_atom": -7.3}, {"order": "spins opposed in all of the Cu2–Cu2 pairs at 3.18 Å and none at 3.83 Å (0.2 μB on only half of the Cu)", "energy_meV_per_magnetic_atom": -0.5}, {"order": "parallel spins (0.1 μB on Cu)", "energy_meV_per_magnetic_atom": 0}]}, "ground_state": {"method": "r²SCAN", "program": "dft", "energy_above_hull_meV_per_atom": 30}, "notes_on_the_results": {"notes": ["By their coarse meshes of k-points, the list's energies can be several meV off.", "One compound that might be among its lowest competing phases, Tl₇Ra₈Ca₈Cu₁₂O₃₉ (structure by analogy, space group I4/mmm, with 74 atoms in its primitive cell), went uncalculated, so the energy above the hull may be too low.", "Spins are opposed in all of the Cu2–Cu2 pairs at 3.18 Å and in all of the Cu1–Cu2 pairs at 3.20 Å. The pairs that O bridges at over 140° are Cu–O–Cu at 3.83 Å (173 to 179°), all opposed.", "This is the lowest state found from ten collinear starts. The list's distances and energies, per Cu, are from rougher runs with fewer k-points, on the structure relaxed from parallel spins. The order that ends lowest has all of Cu2–Cu2 at 3.18 Å, all of Cu1–Cu2 at 3.20 Å, all of Cu1–Cu1 at 3.83 Å and all of Cu2–Cu2 at 3.83 Å opposed. With the two compared states relaxed and with the full k-points, this state lies 9.5 meV per Cu below the state without moments. The order that is lowest in the list ends 4.5 meV per Cu above this one. The list leaves out further states, from +0.9 up."]}}